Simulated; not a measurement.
{"formula": "Rb2LiIrCl6", "space_group": "P-3m1", "property": "band gap", "method": {"name": "HSE06, without phonons or spin–orbit coupling, but for the values that name the coupling", "program": "dft", "known_error": "We have no test on such crystals, and in our tests on nine compounds of Pd, Pt or Ir without moments, none an oxide, fluoride or chloride, HSE06 missed the measured gap by 0.3 eV on average, either way."}, "notes": ["If this gap lies between the filled and the empty d levels of Ir, excitations within that shell can absorb light far below it.", "The change that spin–orbit coupling makes to the gap is from HSE06 made self-consistent with it."], "structure": {"cell": {"a": 6.902, "c": 5.931}, "sites": [["Rb", "2d", "1/3", "2/3", 0.2648], ["Li", "1a", 0, 0, 0], ["Ir", "1b", 0, 0, 0.5], ["Cl", "6i", 0.1609, 0.8391, 0.731]], "relaxed_in": "r²SCAN+rVV10", "starting_structure": "a calculated one, made by putting other elements into a structure from the Materials Project or the Crystallography Open Database and relaxing it with the learned potential PET-OMat"}, "values": {"band_gap_eV": 3.45, "gap_type": "indirect", "valence_top_at": "M", "conduction_bottom_at": "L", "least_direct_gap_eV": 3.48, "least_direct_gap_at": "L", "band_gap_with_spin_orbit_eV": 3.36, "gap_type_with_spin_orbit": "direct, or nearly so", "least_direct_gap_with_spin_orbit_eV": 3.36}, "ground_state": {"method": "r²SCAN+rVV10", "program": "dft", "energy_above_hull_meV_per_atom": 0, "band_gap_eV": 2.23, "band_gap_with_spin_orbit_eV": 2.13, "magnetic_order": "none"}, "run_times": {"this_property": ["HSE06 single point with band energies, 2 runs (10 atoms, bands at 2 k-points): 11 s (18 k-points) and 25 s (48 k-points) on 16 vCPUs (Intel Xeon).", "HSE06+SOC single point with band energies (10 atoms, 18 k-points, bands at 2 k-points): 62 s on 16 vCPUs (Intel Xeon).", "Together these used 26 vCPU-minutes."]}}